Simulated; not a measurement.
{"formula": "LaBiCu2O2Se2", "space_group": "P4mm", "property": "refractive index and optical absorption", "method": {"name": "r²SCAN with spin–orbit coupling, by independent particles, with the shift that would give HSE06's gap without the coupling, and without excitons, local fields or phonons", "program": "dft", "known_error": "In our tests it missed 15 measured gaps of compounds of Tl, Pb or Bi by 0.4 eV on average, mostly too low, and eight refractive indices were 4% too high."}, "notes": ["Each transition is smeared by 0.1 eV, which limits how well an onset is placed.", "The remaining notes are on the crystal's structure and ground state.", "r²SCAN binds monovalent Cu in oxides too weakly against divalent Cu and the metal, by about 0.1 eV for each Cu atom in our test against measurement. So it makes Cu₂O unstable against CuO and Cu, though the real one is stable.", "The ground state's two gaps alone don't show whether spin–orbit coupling has inverted the bands.", "r²SCAN puts Cu's and Ag's filled d levels too high, so such a compound's gap is typically 0.6 to 1.1 eV too narrow, and can close.", "With spin–orbit coupling a gap in r²SCAN is usually too narrow, unless the bands are inverted, so it needn't be nearer the real one than the gap without."], "structure": {"cell": {"a": 3.994, "c": 8.902}, "sites": [["La", "1a", 0, 0, 0], ["Bi", "1b", 0.5, 0.5, 0.2795], ["Cu", "2c", 0.5, 0, 0.6483], ["O", "2c", 0.5, 0, 0.1498], ["Se", "1a", 0, 0, 0.4843], ["Se", "1b", 0.5, 0.5, 0.8223]], "relaxed_in": "r²SCAN", "starting_structure": "a calculated one from the Open Quantum Materials Database"}, "values": {"refractive_index_at_long_wavelengths": 3.22, "electronic_permittivity": 10.4, "refractive_index_at_589_nm": 3.46, "refractive_index_at_589_nm_by_polarisation": {"across c": 3.55, "along c": 3.28}, "birefringence_at_long_wavelengths": 0.247, "birefringence_at_589_nm": 0.272, "abbe_number": null, "onset_of_direct_absorption_at_1_per_μm_eV": 0.84, "onset_above_band_gap_eV": 0.05, "onset_of_direct_absorption_at_10_per_μm_eV": 1.79, "direct_absorption_at_589_nm_per_μm": 19, "efficiency_of_an_ideal_solar_cell_0.5_μm_thick_by_direct_absorption_percent": 24.1}, "ground_state": {"method": "r²SCAN", "program": "dft", "energy_above_hull_meV_per_atom": 8, "magnetic_order": "none"}, "notes_on_the_results": {"notes": ["Every transition is moved up by 0.57 eV, which without the coupling would make the least direct gap 1.05 eV, as in HSE06. The coupling narrows r²SCAN's least direct gap by 0.21 eV, to 0.26 eV, which the shift makes 0.84 eV. It narrows r²SCAN's band gap by 0.22 eV, and the same change turns the 1.01 eV in HSE06 into 0.79 eV.", "Some polarisation reaches 1 per μm at 0.84 eV, and at 1.17 eV all of them do, a spread of 0.33 eV. By axis, it is first reached at 0.84 eV across c and 1.17 eV along c.", "Up to 8 eV, the mean ε₂, smoothed by 0.1 eV, has peaks of 6.1 at 2.2 eV, 8.5 at 3.9 eV, 8.1 at 4.7 eV and 10 at 7.1 eV.", "Light of 589 nm lies above the direct gap, so the index there is the real part of a complex one, which we haven't tested and which can change fast with the wavelength. The mean index doesn't rise from 656 nm to 486, where it is 3.39 and 3.12, so it has no Abbe number.", "Sunlight (AM1.5G) offers 55.4 mA/cm² above the band gap of 0.79 eV, of which a film 500 nm thick on a mirror, with no reflection at its front, absorbs 52.2 by direct transitions. With only the radiative loss of a perfect absorber with that gap, a film's efficiency would be 24.1%. That is as uncertain as the absorption near the edge.", "Without the coupling, by the same functional and shift, absorption would reach 1 per μm at 1.05 eV, which is 0.04 eV above its band gap of 1.01 eV; the spread between polarisations would be 0.46 eV; at 589 nm the absorption would be 4.7 per μm and the index 3.26; a film's efficiency would be 29.4%.", "The shift exceeds the unshifted direct gap with the coupling, so the strength of the absorption near the edge is uncertain. The coupling could be strong enough here to have inverted the bands, which this crystal's symmetry wouldn't show. If it has, this isn't an ordinary insulator's spectrum. r²SCAN misplaces the f levels of La, so the transitions from or to them are unreliable."]}, "run_times": {"this_property": ["r²SCAN single point, 2 runs (8 atoms): 7 s (64 k-points) and 7 s (294 k-points) on 4 vCPUs (AMD EPYC).", "HSE06 single point with band energies (8 atoms, 147 k-points, bands at 3 k-points): 21 s on 16 vCPUs (AMD EPYC).", "r²SCAN+SOC single point with band energies (8 atoms, 100 k-points, with a search for the band edges over many further k-points): 13 s on 16 vCPUs (AMD EPYC).", "r²SCAN+SOC ground state and band symmetries (8 atoms, 256 k-points): 50 s on 16 vCPUs (AMD EPYC).", "r²SCAN+SOC single point with independent-particle optics (8 atoms, 216 k-points, 13,824-point k-mesh for the optics, 190 bands): 12 min on 16 vCPUs (AMD EPYC).", "r²SCAN single point with independent-particle optics (8 atoms, 216 k-points, 13,824-point k-mesh for the optics, 95 bands): 97 s on 16 vCPUs (AMD EPYC).", "r²SCAN single point with independent-particle optics (8 atoms, 256 k-points, 128-point k-mesh for the optics, 95 bands, k·p interpolation between the k-points): 32 s on 4 vCPUs (AMD EPYC).", "Together these used 4.1 vCPU-hours."]}}